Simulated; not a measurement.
{"formula": "Cd2Re2O7", "space_group": "Fd-3m", "property": "a calculation that gave no result", "of": {"calculation": "magnetocrystalline anisotropy", "settings": {"functional": "r2SCAN", "self-consistent": false}}, "method": {"name": "magnetocrystalline anisotropy, for the crystal as relaxed in r²SCAN", "program": "dft"}, "notes": ["The remaining notes are on the crystal's structure and ground state.", "Without a U, r²SCAN can turn an insulating oxide or halide with moments into a metal.", "The magnetic orders were compared without spin–orbit coupling, which is strong on Re, and can change which is lowest.", "r²SCAN can give a metal moments that are too large, or that the real one lacks, and can choose the wrong order."], "caution": "The crystal's structure or ground state is in some doubt; see the notes after the results.", "structure": {"origin_choice": 2, "cell": {"a": 10.232}, "sites": [["Cd", "16c", 0, 0, 0], ["Re", "16d", 0.5, 0.5, 0.5], ["O", "8a", 0.125, 0.125, 0.125], ["O", "48f", 0.4319, 0.125, 0.125]], "relaxed_in": "r²SCAN", "starting_structure": "a measured one from the Crystallography Open Database"}, "ground_state": {"method": "r²SCAN", "program": "dft", "energy_above_hull_meV_per_atom": 0, "magnetic_order": "antiferromagnetic"}, "notes_on_the_results": {"notes": ["The anisotropy is not settled, since the spins' response to spin–orbit coupling could not be solved.", "The remaining notes are on the crystal's structure and ground state.", "The Re ions lie on a symmetry axis and, by a rough count from the net moment, may have their d level partly filled, and no run started from a Jahn–Teller distortion that alternates from ion to ion. So r²SCAN could have missed a gap that needs such a distortion, or an order of the orbitals or charges.", "In its magnetic order, a distortion shifts atoms by up to 0.05 Å, which is averaged out in the structure that is given."]}, "run_times": {"this_calculation": ["r²SCAN single point with force-theorem magnetic anisotropy, stopped by an error (44 atoms, 108 k-points, spin-polarised): 5.4 min on 16 vCPUs (AMD EPYC)."]}}